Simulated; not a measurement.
{"formula": "LaFeGa2", "space_group": "Cmcm", "property": "plasma frequency and Fermi velocity", "method": {"name": "r²SCAN", "program": "The DFT code and BoltzTraP2 26.3.1", "known_error": "In our tests on 28 metals, its plasma frequencies missed the measured ones by 13% in the median and were mostly too high, most of all in the magnets Fe and FeSn, at 1.7 and 2.6 times the measured."}, "notes": ["BoltzTraP2 interpolated the bands from 756 irreducible k-points. The sums over the Fermi surface are at 300 K, without spin–orbit coupling. The plasma frequency is Drude's, unscreened. All electrons are taken to have one mean free path λ, which isn't calculated. Correlations that make electrons heavier are left out.", "These are the figures of the magnetic order that is given, and can change much with that order.", "The remaining notes are on the crystal's structure and ground state.", "r²SCAN puts the magnetic metals Cr, Fe and Co too low in energy beside many of their compounds, so one that has been made can seem unstable, most of all where that element is among its competing phases.", "r²SCAN can give a metal moments that are too large, or that the real one lacks, and can choose the wrong order."], "caution": "The crystal's structure or ground state is in some doubt; see the notes after the results.", "values": {"plasma_frequency_eV": 2.51, "rms_fermi_velocity_1e5_m_per_s": 3.12, "resistivity_times_mean_free_path_1e-16_ohm_m2": 26.7, "lowest_plasma_frequency_eV": 1.16, "highest_plasma_frequency_eV": 3.12, "resistivity_times_mean_free_path_along_best_axis_1e-16_ohm_m2": 18.2, "resistivity_times_mean_free_path_along_worst_axis_1e-16_ohm_m2": 104}, "structure": {"cell": {"a": 4.122, "b": 11.406, "c": 6.926}, "sites": [["La", "4c", 0, 0.0627, 0.25], ["Fe", "4c", 0, 0.7857, 0.25], ["Ga", "8f", 0, 0.3415, 0.06]], "relaxed_in": "r²SCAN", "starting_structure": "a guess, made by putting other elements into a known structure and scaling its cell"}, "ground_state": {"method": "r²SCAN", "program": "dft", "energy_above_hull_meV_per_atom": 247, "magnetic_order": "antiferromagnetic"}, "notes_on_the_results": {"notes": ["The plasma frequency is 3.12 eV along c, 2.79 along a and 1.16 along b, with a root mean square of 2.51. On their own k-mesh, these sums have 0.50 states per eV and atom at the Fermi level.", "The resistivity times λ is 18.2 × 10⁻¹⁶ Ω m² along c, 20.9 along a and 104 along b, with a harmonic mean of 26.7.", "The remaining notes are on the crystal's structure and ground state.", "Another structure of this formula, one built by analogy with a form of LaNiGa₂, in space group Cmmm, lies 83 meV per atom below the crystal."]}, "run_times": {"this_property": ["r²SCAN single point with band energies, 8 runs (16 atoms, 270 k-points, spin-polarised): from 38 s (bands at 54 k-points) to 4.0 min (bands at 320 k-points) on 16 vCPUs (Intel Xeon), summing to 14 min.", "BoltzTraP2, band interpolation and Boltzmann transport, 4 runs (16 atoms, 18 bands): from 5 s (54 irreducible k-points) to 8 s (756 irreducible k-points) on 4 vCPUs (AMD EPYC), summing to 23 s.", "Together these used 3.8 vCPU-hours."]}}